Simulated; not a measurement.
{"formula": "Ca2MgPd2Ga5", "space_group": "P4/mbm", "property": "relaxed structure and formation energy", "method": {"name": "r²SCAN", "program": "dft", "known_error": "On alloys and other crystals with few anions or none in our tests, it missed measured formation enthalpies by 0.05 eV per atom and volumes by 1.5% on average. Its competing phases and elements may have used any of our builds. Put on one zero, their energies agreed within 0.13 meV per atom in nine of ten, but about one magnetic run in fifty ended in another state."}, "notes": ["A learned potential took the relaxation's first steps, and DFT finished it. No distortion of lower symmetry was looked for, except any that an order of spins or orbitals brings, so the crystal may be unstable against one.", "The hull is built from a list of measured and predicted phases of these elements, in the same method. Most of those were relaxed by a learned potential and then loosely by DFT, which in a few left the potential's cell as it was.", "In our tests the cohesive energies of 22 transition metals missed by 0.4 eV per atom on average, and a compound carries its elements' errors in proportion.", "The states at the Fermi level are averaged over about 0.1 eV.", "A label such as Ga1 counts that element's sites, in the structure's order.", "Our list of phases has no other structure of this formula, so none was compared."], "values": {"formation_energy_eV_per_atom": -0.544, "energy_above_hull_meV_per_atom": 107, "cohesive_energy_eV_per_atom": 3.37, "band_gap_eV": 0.0, "states_at_fermi_level_per_eV_per_atom": 0.34, "unenhanced_sommerfeld_coefficient_mJ_per_K2_per_mol_of_atoms": 0.8, "density_g_per_cm3": 5.85, "volume_Å3_per_atom": 18.9, "magnetic_order": "none", "dimensions_of_bonding": 3, "is_polar": false, "nearest_neighbours_Å": {"Pd–Ga": 2.58, "Ca–Pd": 2.76, "Mg–Ga": 2.92}, "neighbours": {"Ca": "3 Pd (1 at 2.76 and 2 at 2.91 Å), 10 Ga (2 at 3.22, 4 at 3.24 and 4 at 3.27 Å) and 2 Mg at 3.50 Å", "Mg": "8 Ga at 2.92 Å and 4 Ca at 3.50 Å", "Pd": "6 Ga (2 at 2.58 and 4 at 2.73 Å), 3 Ca (1 at 2.76 and 2 at 2.91 Å) and 1 Pd at 3.08 Å", "Ga1": "4 Pd at 2.58 Å, 4 Ga at 2.85 Å and 4 Ca at 3.22 Å", "Ga2": "2 Pd at 2.73 Å, 4 Ga (1 at 2.85, 2 at 2.92 and 1 at 3.16 Å), 2 Mg at 2.92 Å and 4 Ca (2 at 3.24 and 2 at 3.27 Å)"}, "shortest_distances_of_other_pairs_Å": {"Mg–Pd": 3.85}, "lowest_mixture_of_other_formulas": [{"formula": "CaPdGa3", "space_group": "Cmcm", "share_of_atoms": 0.4, "formation_energy_eV_per_atom": -0.653, "structure_is_by_analogy": true}, {"formula": "CaGa2", "space_group": "P6_3/mmc", "share_of_atoms": 0.36, "formation_energy_eV_per_atom": -0.601, "structure_is_from": "the Materials Project"}, {"formula": "Mg5Pd6Ga", "space_group": "Immm", "share_of_atoms": 0.24, "formation_energy_eV_per_atom": -0.721, "structure_is_from": "Alexandria"}], "energy_above_that_mixture_meV_per_atom": 107}, "structure": {"cell": {"a": 9.565, "c": 4.131}, "sites": [["Ca", "4g", 0.1823, 0.6823, 0], ["Mg", "2a", 0, 0, 0], ["Pd", "4g", 0.3863, 0.8863, 0], ["Ga", "2c", 0, 0.5, 0.5], ["Ga", "8j", 0.0586, 0.2078, 0.5]], "relaxed_in": "r²SCAN", "before_relaxation": {"source": "a calculated one from the Alexandria database", "space_group": "P4/mbm", "cell": {"a": 9.666, "c": 4.174}, "sites": [["Ca", "4g", 0.1821, 0.6821, 0], ["Mg", "2a", 0, 0, 0], ["Pd", "4g", 0.3866, 0.8866, 0], ["Ga", "2c", 0, 0.5, 0.5], ["Ga", "8j", 0.0592, 0.2066, 0.5]]}}, "notes_on_the_results": {"notes": ["The formation energy is relative to fcc Ca, hcp Mg, fcc Pd (ferromagnetic in r²SCAN, unlike the real metal; the moments lower that metal by about 10 meV per Pd atom) and α-Ga.", "No lower state came from starting with parallel or opposed spins."]}, "run_times": {"relaxation_and_ground_state": ["The learned potential PET-MAD, first guess at the structure, which DFT may not use (20 atoms): 12 s on 4 vCPUs (AMD EPYC).", "r²SCAN single point, 5 runs (20 atoms): from 25 s (80 k-points, light settings) to 54 s (80 k-points, spin-polarised, light settings) on 4 vCPUs (Intel Xeon), summing to 3.1 min.", "r²SCAN single point, 6 runs: from 13 s (20 atoms, 80 k-points, spin-polarised, light settings) to 42 s (40 atoms, 54 k-points, spin-polarised, light settings) on 16 vCPUs (Intel Xeon), summing to 2.5 min.", "r²SCAN relaxation, 2 runs (20 atoms, 5 steps): 21 s (108 k-points) and 25 s (252 k-points) on 16 vCPUs.", "r²SCAN single point with band energies (20 atoms, 112 k-points, bands at 90 k-points): 39 s on 16 vCPUs (Intel Xeon).", "Together these used 77 vCPU-minutes."]}}